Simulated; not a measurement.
{"formula": "ZnSb", "space_group": "Pbca", "property": "a U for most anions' p and metals' d shells, and the gap", "method": {"name": "ACBN0, starting from the crystal as relaxed in r²SCAN", "program": "Octopus 16.4; Quantum ESPRESSO 7.5", "run_in": "PBEsol+U by ACBN0", "as_run": ["Octopus calculated a U, less its J, for each shell below, from its own orbitals and occupations by ACBN0, self-consistently in PBEsol, without spin or spin–orbit coupling and with no atom moved."], "by_quantity": ["band gap: PBEsol with ACBN0's U's; with no U on a p shell"], "in_general": "ACBN0 gives most anions' p shells and most metals' filled or filling d shells a U, from their Hartree–Fock energy, self-consistently in PBEsol without spin–orbit coupling. Its orbitals aren't orthogonalised, which can change gaps by 1 eV. A magnet starts from its ground state's order, and its orbitals' states aren't searched. On 67 crystals, four magnetic, our tests missed measured gaps by 0.5 eV on average, and by up to 2.4. Octopus calculates the U's and the bands, and Quantum ESPRESSO checks the gap with the same U's. Our own scripts read the gaps from them."}, "notes": ["Octopus calculated a U, less its J, for each shell below, from its own orbitals and occupations by ACBN0, self-consistently in PBEsol, without spin or spin–orbit coupling and with no atom moved.", "The band edges were sought on the k-mesh, and at the ground state's own edges and nearest valleys.", "No p shell gets a U in this crystal, so a gap between s and p bands stays about as narrow as in plain PBEsol."], "structure": {"cell": {"a": 6.22, "b": 7.729, "c": 8.138}, "sites": [["Zn", "8c", 0.0366, 0.1041, 0.1269], ["Sb", "8c", 0.1416, 0.5832, 0.8914]], "relaxed_in": "r²SCAN", "starting_structure": "a measured one from the Crystallography Open Database"}, "values": {"band_gap_by_ACBN0_in_eV": "0.05 (with no U on a p shell)", "mean_U_of_the_most_electronegative_anion's_p_shell_by_ACBN0_in_eV": null}, "notes_on_the_results": {"notes": ["Hubbard U: Sb 4d 18.27 and Zn 3d 18.64 eV. No other shell gets one. A state counts towards a U by its share on that shell, so the U is smaller, often by half, where the shell's band mixes with another.", "Band gap: those U's give 0.05 eV (Quantum ESPRESSO, which checks it, gives 0.06 eV). It is indirect, and the least direct one is 0.33 eV. In plain PBEsol, on the same structure, there is no gap."]}, "run_times": {"this_calculation": ["Octopus, PBEsol ACBN0 self-consistent DFT+U ground state with a second run without U (16 atoms, 16 k-points, 38×46×48 real-space grid): 84 min on 16 vCPUs (AMD EPYC)."]}}